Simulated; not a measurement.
{"what": "The least recoil energy that knocks AlCl₃ off a surface, as in sputtering and in the ion step of plasma atomic layer etching", "surface": "a rearranged form of amorphous Al₂O₃ with OH, then modified (added HCl: 6 in the cell, or 5.4 per nm²)", "kick": "It's given to the group AlCl₃, led by its Al, along the outward normal. All its atoms get the same velocity, whereas a real collision usually hits one. Of a recoil of the Al alone, only 20% would be the motion of the group as a whole, so its threshold could be quite different.", "series": "Other records change the material, its ending, the modifier, its coverage, the kicked atoms or the angle.", "method": "Born–Oppenheimer molecular dynamics in plane-wave PAW DFT, with r²SCAN in VASP, a cutoff of 400 eV and no dipole correction. It has Γ alone, Gaussian smearing of 0.08 eV, whose free energy it follows, and the PAW files Al, Cl, H and O.", "search": "The kicked atoms are given one common velocity, and the rest start still, at 0 K. Velocity Verlet moves them on VASP's forces, with no thermostat and a time step that keeps each move under about 0.1 Å. As bonds stretch, the electrons are solved again from spin-polarised starts, and a lower state is taken. A trial near the threshold then goes back to about where that state became the lower. The energy that it still gains is added to the outward motion of the kicked atoms and their ligands. A trial ends once the leading atom has turned back, or has come clear, with whatever it carries, by 2.5 Å more than the covalent radii's sum and at least 4 Å, or by 0.8 Å less once it's over the whole slab and pulled by under 0.2 eV/Å. One that does neither in 1.6 ps or 700 steps, or that nears the slab's next image, counts as not leaving. One that is clear counts as leaving if it has energy to spare. That is its kinetic energy along the normal, less the binding that remains and the numerical drift of the total energy, of which a hot molecule, or one with atoms that weren't kicked, is charged only its rise's share. The binding comes from the slab and the fragment calculated apart, each neutral and as it stands. Kicks are tried until one that takes it off and one that doesn't lie within 6%. That assumes that a stronger kick never does less, which can fail where the atom runs into others or can take them with it. Where that seemed likely, a weaker kick was tried too.", "limits": "This is one site and one direction, and counts only the first flight. What leaves is taken to be neutral, and the electrons stay in their lowest state that was found. Their total spin is free to change, which a real flight may be too quick for, and would then cost more. There are no vibrations, which would spread the threshold, and no spin–orbit coupling, which would lower it for a heavy open-shell atom. It isn't the ion energy at which sputtering begins, since an ion passes on only part of its energy, and that has to be turned outwards.", "check_against_measurements": "Three thresholds in r²SCAN were checked against electron-beam damage. A threshold's largest part is the energy to free an atom, which was checked by 24 elements' cohesive energies, without zero-point or spin–orbit terms. In r²SCAN those are a mean of 0.36 eV (6%) off, and the differences between elements 0.51 eV (25%), of which 94% have the right sign. The three thresholds meet the marks that were set beforehand, and those differences miss theirs, of 20%. Neither check has a surface of this sort, so it's unchecked.", "slab": "Al₃₆Cl₆H₂₀O₆₁, over 111 Å². The slab was cut from a glass that the learned potential PET-MAD-S 1.6 quenched from the melt, and that r²SCAN+rVV10 relaxed to zero stress. Its lower part is held, and carries three split water molecules. That potential placed the water, and annealed the slab, and r²SCAN+rVV10 then chose among several forms. This is one patch of 1.1 nm² of one glass, whose sites differ from each other and from other patches'. All that, and any count in its name, describes the surface as it was first made. A further search with nothing added, on learned potentials and then in DFT, found a rearranged form, which is the start here. Its energy against the first, in eV a cell, is -0.96 in r²SCAN+rVV10, -0.97 in RPBE and -1.06 in rev-vdW-DF2. Back bonds broken: 7 Al–O. New ones: 8 Al–O. It has 2 fewer OH and 1 more H₂O. Some H has gone into the slab, down to 3.7 Å under its top cation. A real surface needn't have this form. The modified layer is the lowest, in r²SCAN+rVV10 in our DFT code, of those that learned potentials proposed after 9,791 trial structures. A plasma leaves a layer that is less ordered, and often thicker. Its lattice is r²SCAN+rVV10's, from our DFT code. Its free atoms were relaxed in r²SCAN in VASP, to a largest force of 0.03 eV/Å.", "threshold_in_r²SCAN": {"eV": 5.14, "between_eV": [4.998, 5.273], "found": "where the spare energy vanishes, by interpolation", "the_Al_leaves_just_above_it_as": "AlCl₃", "ratio_to_the_frozen_removal_energy": 1.16}, "the_kicked_atoms": {"about": "In r²SCAN, before the kick. Bonds are judged by distance, up to 1.25 times the covalent radii's sum, but none is counted between a compound's cations, and only one for an H on a non-metal. Bader's charges scatter by about 0.1 e between like atoms.", "kicked_mass_Da": 133.3, "depth_of_the_Al_under_the_highest_atom_Å": 1.57, "bonds_to_the_rest_Å": {"Al–O": [1.79]}, "bonds_within_the_group_Å": {"Al–Cl": [2.12, 2.13, 2.19]}, "Bader_charges_e": {"the_kicked_Al": 2.41, "the_whole_group": 0.0, "mean_of_the_atoms_that_hold_it": {"O": -1.66}}, "the_slab's_gap_on_these_k_points_eV": 4.59}, "frozen_removal_energy": {"about": "The energy to take the kicked atoms far away with every atom frozen, theirs and the slab's, as single points on the r²SCAN structure. The slab and the free atoms are each neutral, and each the lowest that a few starting spins led to. The other methods start from r²SCAN's electronic states, and only rVV10 has long-range dispersion. Nothing relaxes, so it's more than a desorption energy.", "eV": {"r²SCAN": 4.45, "r²SCAN+rVV10": 4.88, "PBEsol": 4.19, "RPBE": 3.1, "HSE06": 4.08}, "the_methods": "agree that it costs energy", "spread_eV": 1.78, "spread_%_of_r²SCAN's": 40.0, "moments_in_r²SCAN_μB": {"free AlCl₃": 0, "the slab that is left": 0.0}}, "trials_in_r²SCAN": [{"kick_eV": 4.256, "outcome": "the Al turned back", "after_fs": 160, "steps_calculated": 107, "highest_rise_of_the_group's_centre_Å": 1.6, "drift_of_the_total_energy_%_of_the_kick": 1.1}, {"kick_eV": 4.737, "outcome": "the Al turned back", "after_fs": 211, "steps_calculated": 141, "highest_rise_of_the_group's_centre_Å": 1.75, "drift_of_the_total_energy_%_of_the_kick": 2.4}, {"kick_eV": 4.998, "outcome": "AlCl₃ comes clear, but would fall back", "after_fs": 553, "steps_calculated": 369, "highest_rise_of_the_group's_centre_Å": 2.99, "binding_that_remains_eV": 0.09, "spare_eV": -0.02, "drift_of_the_total_energy_%_of_the_kick": 7.8}, {"kick_eV": 5.273, "outcome": "AlCl₃ leaves", "after_fs": 556, "steps_calculated": 371, "highest_rise_of_the_group's_centre_Å": 3.45, "binding_that_remains_eV": 0.07, "spare_eV": 0.02, "drift_of_the_total_energy_%_of_the_kick": 7.7}, {"kick_eV": 5.869, "outcome": "AlCl₃ leaves", "after_fs": 448, "steps_calculated": 299, "highest_rise_of_the_group's_centre_Å": 3.96, "binding_that_remains_eV": 0.06, "spare_eV": 0.06, "drift_of_the_total_energy_%_of_the_kick": 5.8}, {"kick_eV": 6.192, "outcome": "AlCl₃ leaves", "after_fs": 246, "steps_calculated": 164, "highest_rise_of_the_group's_centre_Å": 3.27, "kinetic_energy_along_the_normal_eV": 0.45, "binding_that_remains_eV": 0.07, "spare_eV": 0.34, "drift_of_the_total_energy_%_of_the_kick": 2.9}, {"kick_eV": 6.533, "outcome": "AlCl₃ leaves", "after_fs": 163, "steps_calculated": 109, "highest_rise_of_the_group's_centre_Å": 2.8, "kinetic_energy_along_the_normal_eV": 0.78, "binding_that_remains_eV": 0.04, "spare_eV": 0.71, "drift_of_the_total_energy_%_of_the_kick": 1.8}], "the_slowest_flight_that_left": {"about": "In r²SCAN, after the kick of 5.273 eV. The rise, the kinetic energy and the pull are along the normal, for the centre of mass of the kicked atoms with any ligands that hung on them, less any that have broken away. Their moment is that within the PAW spheres, which hold only part of it.", "columns": ["fs", "rise_Å", "kinetic_energy_eV", "the_cell's_potential_energy_eV", "pull_back_eV_per_Å", "moment_μB"], "rows": [[19.3, 0.51, 4.21, 0.81, 2.95, 0.0], [41.8, 1.01, 2.66, 1.96, 3.14, 0.0], [73.3, 1.52, 1.09, 3.44, 2.98, 0.0], [158.8, 2.0, 0.03, 3.16, 0.0], [337.3, 2.5, 0.07, 4.08, -0.2, 0.0], [464.8, 3.01, 0.17, 3.81, -0.2, 0.0]], "hardest_pull_eV_per_Å": 3.16, "at_a_rise_of_Å": 0.89, "as_AlCl₃_comes_clear": {"angle_from_the_normal_deg": 43, "kinetic_energy_of_its_sideways_motion_eV": 0.12, "kinetic_energy_of_its_rotation_and_vibration_eV": 0.64, "kinetic_energy_of_the_slab_eV": 0.96, "largest_move_of_an_atom_of_the_slab_Å": 1.24}}, "tests_of_the_method": {"The frozen removal energy in r²SCAN on a shifted 2×2 mesh": {"eV": 4.45, "difference_eV": 0.0, "difference_%": -0.1}}, "structure": {"about": "In Å, with atoms counted from 0.", "cell": [[10.363, 0.0, 0.0], [-0.074, 10.699, 0.0], [0.0, 0.0, 27.2]], "symbols": ["Al", "Al", "O", "O", "O", "Al", "O", "Al", "O", "O", "O", "Al", "O", "O", "O", "Al", "O", "Al", "Al", "Al", "Al", "O", "O", "O", "O", "Al", "O", "O", "O", "Al", "O", "Al", "O", "Al", "Al", "O", "O", "O", "O", "Al", "O", "O", "Al", "O", "H", "H", "O", "H", "H", "O", "H", "H", "Al", "Al", "O", "O", "O", "O", "O", "Al", "O", "Al", "Al", "O", "O", "Al", "O", "Al", "Al", "Al", "O", "Al", "O", "O", "Al", "O", "O", "Al", "Al", "O", "Al", "O", "Al", "Al", "Al", "Al", "Al", "O", "O", "O", "O", "O", "O", "O", "O", "O", "O", "O", "O", "H", "O", "O", "O", "O", "H", "H", "H", "Cl", "H", "H", "H", "H", "Cl", "H", "Cl", "H", "H", "H", "H", "Cl", "Cl", "Cl", "H"], "positions": [[1.776, 5.05, 4.104], [1.059, 2.227, 4.485], [7.309, 9.059, 3.923], [9.895, 2.857, 3.856], [2.843, 6.349, 4.106], [8.641, 10.293, 4.097], [2.407, 3.369, 4.13], [9.449, 4.684, 4.081], [7.394, 1.112, 4.008], [9.609, 8.793, 4.656], [0.419, 4.942, 5.326], [3.141, 7.388, 5.432], [5.21, 2.731, 4.013], [3.776, 9.044, 5.201], [1.708, 0.529, 4.281], [8.071, 7.672, 4.858], [9.387, 0.712, 5.424], [8.473, 2.212, 4.85], [3.864, 3.176, 5.336], [5.698, 9.097, 4.78], [2.936, 10.63, 5.5], [1.593, 7.613, 6.329], [4.031, 1.361, 5.509], [7.882, 4.029, 4.639], [8.667, 6.339, 3.703], [10.305, 8.272, 6.16], [9.011, 7.104, 6.36], [6.329, 7.542, 5.528], [4.096, 6.629, 6.674], [0.954, 4.024, 6.782], [0.801, 2.328, 6.245], [0.226, 0.58, 6.739], [2.728, 4.054, 6.619], [5.694, 1.061, 4.626], [6.879, 4.149, 6.114], [1.936, 10.629, 6.955], [9.971, 9.604, 7.252], [5.972, 10.427, 5.972], [5.134, 4.168, 6.174], [5.875, 6.843, 7.183], [7.274, 5.504, 7.122], [7.605, 2.534, 6.503], [4.009, 4.947, 7.604], [0.467, 5.129, 2.828], [0.559, 4.656, 2.0], [9.216, 6.821, 3.071], [5.081, 10.394, 3.52], [5.632, 10.403, 2.731], [5.85, 3.325, 3.611], [9.748, 10.666, 2.761], [9.607, 0.713, 2.198], [1.074, 0.032, 3.696], [8.942, 5.977, 7.8], [1.749, 7.233, 8.053], [10.022, 4.504, 7.905], [5.203, 5.864, 8.614], [2.501, 5.705, 8.523], [9.771, 1.305, 8.251], [0.083, 7.077, 8.543], [6.017, 10.081, 7.669], [4.122, 3.456, 8.754], [10.185, 4.316, 9.754], [2.773, 10.366, 8.493], [8.689, 5.646, 9.725], [2.471, 8.622, 8.895], [9.154, 10.026, 8.773], [6.235, 8.378, 8.176], [7.986, 1.808, 8.083], [6.172, 2.911, 10.684], [0.56, 1.663, 9.759], [4.57, 10.559, 8.625], [5.092, 6.006, 10.314], [2.219, 11.785, 9.313], [6.953, 2.595, 9.196], [3.033, 2.661, 9.987], [3.107, 4.051, 11.333], [8.662, 8.56, 9.681], [6.929, 8.465, 9.832], [2.725, 8.364, 10.651], [7.602, 0.045, 8.307], [8.896, 2.701, 12.183], [-0.722, 2.758, 10.566], [2.215, 5.59, 11.554], [4.776, 0.126, 10.468], [6.106, 12.798, 13.652], [9.869, 7.094, 10.273], [7.559, 5.783, 11.399], [1.705, 12.346, 11.571], [11.05, 5.586, 10.713], [3.493, 6.747, 10.903], [3.464, -0.824, 11.067], [7.086, 2.293, 12.12], [8.51, 4.473, 12.291], [8.945, 6.985, 11.842], [1.389, 3.329, 9.419], [9.318, 0.923, 12.733], [4.656, 1.88, 10.704], [6.042, 4.655, 11.012], [6.417, 7.099, 10.734], [4.97, 3.004, 8.592], [10.22, 10.647, 10.12], [0.97, 8.196, 11.138], [6.234, 9.91, 10.714], [6.777, 6.202, 13.193], [1.4, 12.789, 12.41], [8.665, 7.781, 12.346], [2.168, 11.5, 11.747], [10.683, 3.162, 13.634], [10.492, 10.038, 10.821], [3.667, 3.826, 12.108], [0.85, 7.98, 12.082], [6.563, 9.824, 11.661], [1.998, 6.319, 13.549], [1.979, 4.997, 8.953], [7.634, 9.269, 13.27], [6.137, 5.594, 13.611], [8.674, 0.149, 12.809], [9.17, 4.95, 12.817], [9.767, 0.987, 13.593], [4.776, 14.511, 13.952], [7.527, 12.804, 15.218], [4.78, 11.132, 13.601], [6.623, 7.127, 13.453]], "held_atoms": [0, 1, 2, 3, 4, 5, 6, 7, 8, 9, 10, 11, 12, 13, 14, 15, 16, 17, 18, 19, 20, 21, 22, 23, 24, 25, 26, 27, 28, 29, 30, 31, 32, 33, 34, 35, 36, 37, 38, 39, 40, 41, 42, 43, 44, 45, 46, 47, 48, 49, 50, 51], "kicked_atoms": [84, 119, 120, 121], "direction_of_the_kick": [0, 0, 1], "moves_of_over_0.2_Å_by_the_end_of_the_trial_at_5.273_eV": {"O 70": [0.06, 0.18, -0.07], "O 75": [0.14, 0.15, -0.15], "Al 78": [0.19, 0.11, -0.12], "Al 82": [0.11, 0.14, -0.16], "Al 83": [0.22, 0.16, -0.11], "Al 84": [2.19, 1.04, 4.03], "O 87": [-0.07, 0.04, 0.2], "O 89": [0.14, 0.12, -0.11], "O 90": [0.33, 0.02, -0.11], "O 91": [0.1, -0.16, -0.25], "O 100": [0.2, -0.06, -0.02], "O 101": [0.21, 0.07, -0.05], "O 102": [0.27, 0.2, -0.08], "O 103": [0.11, 0.18, 0.04], "H 104": [-0.09, 0.05, 0.17], "H 106": [0.05, 0.14, 0.25], "Cl 107": [-0.27, 0.16, 0.25], "H 108": [0.28, -0.1, -0.08], "H 109": [0.15, 0.12, -0.18], "H 110": [0.25, 0.08, -0.04], "H 111": [0.19, 0.21, -0.06], "H 115": [1.1, 0.38, 0.43], "Cl 119": [3.6, 1.23, 2.92], "Cl 120": [2.0, -0.67, 2.34], "Cl 121": [1.65, 2.05, 4.66], "H 122": [0.3, 0.24, -0.09]}}, "run_times": ["r²SCAN relaxation in VASP (123 atoms): 468 s on 32 vCPUs (AMD EPYC).", "single point in VASP (r²SCAN), 9 runs (119 to 123 atoms): 82 to 335 s each on 32 vCPUs (AMD EPYC, Intel Xeon).", "single points of a free atom or molecule in VASP, in several spin states (r²SCAN), 6 runs (4 atoms): 45 to 365 s each on 16 vCPUs (AMD EPYC, Intel Xeon).", "a leg of a r²SCAN trajectory in VASP, 12 runs (123 atoms): 449 to 4,543 s each on 32 vCPUs (AMD EPYC, Intel Xeon).", "single points in VASP (r²SCAN, r²SCAN+rVV10, PBEsol, RPBE), 2 runs (119 to 123 atoms): 182 to 224 s each on 32 vCPUs (AMD EPYC).", "single points of a free atom or molecule in VASP, in several spin states (r²SCAN, r²SCAN+rVV10, PBEsol, RPBE) (4 atoms): 59 s on 16 vCPUs (Intel Xeon).", "r²SCAN single point in VASP, with Bader's charges by critic2 (123 atoms): 103 s on 32 vCPUs (AMD EPYC).", "single points in VASP (r²SCAN, HSE06), 2 runs (119 to 123 atoms): 544 to 738 s each on 32 vCPUs (AMD EPYC).", "single points of a free atom or molecule in VASP, in several spin states (r²SCAN, HSE06) (4 atoms): 102 s on 16 vCPUs (Intel Xeon)."]}